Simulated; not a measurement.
{"formula": "BaPd2In2", "space_group": "I4/mmm", "property": "relaxed structure and formation energy", "method": {"name": "r²SCAN", "program": "dft", "known_error": "On alloys and other crystals with few anions or none in our tests, it missed measured formation enthalpies by 0.05 eV per atom and volumes by 1.5% on average. Its competing phases and elements may have used any of our builds. Put on one zero, their energies agreed within 0.13 meV per atom in nine of ten, but about one magnetic run in fifty ended in another state."}, "notes": ["A learned potential took the relaxation's first steps, and DFT finished it. No distortion of lower symmetry was looked for, except any that an order of spins or orbitals brings, so the crystal may be unstable against one.", "The hull is built from a list of measured and predicted phases of these elements, in the same method. Most of those were relaxed by a learned potential and then loosely by DFT, which in a few left the potential's cell as it was.", "In our tests the cohesive energies of 22 transition metals missed by 0.4 eV per atom on average, and a compound carries its elements' errors in proportion.", "The states at the Fermi level are averaged over about 0.1 eV.", "The formation energy is relative to bcc Ba, fcc Pd (ferromagnetic in r²SCAN, unlike the real metal; the moments lower that metal by about 10 meV per Pd atom) and tetragonal In."], "structure": {"cell": {"a": 4.931, "c": 10.446}, "sites": [["Ba", "2a", 0, 0, 0], ["Pd", "4d", 0, 0.5, 0.25], ["In", "4e", 0, 0, 0.3533]], "relaxed_in": "r²SCAN", "before_relaxation": {"source": "a calculated one from the Open Quantum Materials Database", "space_group": "I4/mmm", "cell": {"a": 4.94, "c": 10.507}, "sites": [["Ba", "2a", 0, 0, 0], ["Pd", "4d", 0, 0.5, 0.25], ["In", "4e", 0, 0, 0.3561]]}}, "values": {"formation_energy_eV_per_atom": -0.657, "energy_above_hull_meV_per_atom": 41, "cohesive_energy_eV_per_atom": 3.66, "band_gap_eV": 0.0, "states_at_fermi_level_per_eV_per_atom": 0.4, "unenhanced_sommerfeld_coefficient_mJ_per_K2_per_mol_of_atoms": 0.94, "density_g_per_cm3": 7.58, "volume_Å3_per_atom": 25.4, "magnetic_order": "none", "dimensions_of_bonding": 3, "is_polar": false, "nearest_neighbours_Å": {"Pd–In": 2.69, "Ba–Pd": 3.59}, "neighbours": {"Ba": "8 Pd at 3.59 Å and 10 In (2 at 3.69 and 8 at 3.81 Å)", "Pd": "4 In at 2.69 Å, 4 Pd at 3.49 Å and 4 Ba at 3.59 Å", "In": "4 Pd at 2.69 Å, 1 In at 3.06 Å and 5 Ba (1 at 3.69 and 4 at 3.81 Å)"}, "lowest_mixture_of_other_formulas": [{"formula": "BaPd3In2", "space_group": "P6mm", "share_of_atoms": 0.6, "formation_energy_eV_per_atom": -0.707, "structure_is_from": "our own calculations"}, {"formula": "BaPdIn2", "space_group": "Cmcm", "share_of_atoms": 0.4, "formation_energy_eV_per_atom": -0.685, "structure_is_from": "the Materials Project"}], "energy_above_that_mixture_meV_per_atom": 41}, "notes_on_the_results": {"notes": ["Another structure of this formula, one from Alexandria in space group P4/nmm, lies 23 meV per atom below the crystal. That structure has a formation energy of −0.680 eV per atom and 24.7 Å³ per atom, and is listed with 10 atoms in its primitive cell. On its own mesh of k-points, that structure's gap is zero in r²SCAN.", "No lower state came from starting with parallel spins."]}, "run_times": {"relaxation_and_ground_state": ["The learned potential PET-MAD, first guess at the structure, which DFT may not use (5 atoms): 10 s on 4 vCPUs (AMD EPYC).", "r²SCAN single point, 5 runs (5 atoms): from 6 s (245 k-points, light settings) to 13 s (800 k-points) on 4 vCPUs (Intel Xeon), summing to 48 s.", "r²SCAN relaxation (5 atoms, 288 k-points, 5 steps): 15 s on 4 vCPUs (Intel Xeon).", "r²SCAN relaxation (5 atoms, 800 k-points, 5 steps): 15 s on 16 vCPUs (Intel Xeon).", "r²SCAN single point with band energies (5 atoms, 400 k-points, bands at 153 k-points): 42 s on 4 vCPUs (Intel Xeon).", "Together these used 12 vCPU-minutes."]}}